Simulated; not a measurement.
{"formula": "V2CuSn", "space_group": "P4/mmm", "property": "electric field gradients and quadrupole couplings", "method": {"name": "r²SCAN", "program": "dft", "known_error": "In our tests on 74 crystals, none a known magnet or with a U, 83 quadrupole couplings lay typically 10% from the measured ones, but small ones can be far off, and in four salts with nearly degenerate d orbitals Fe's Mössbauer splittings were mostly 1.6 to 3 times too large."}, "notes": ["The gradients are for atoms at rest. Vzz is the tensor's principal value of largest size. A coupling is the size of eQVzz/h, for the isotope's tabulated quadrupole moment Q (Stone, IAEA, INDC(NDS)-0833, 2021).", "Spin–orbit coupling is left out, which can move the gradients at and beside Sn. In our tests it moved some heavy elements' by next to nothing, and Bi's in Bi₂Se₃ by over half.", "The gradients are those of the magnetic state, whose order, uneven filling of the orbitals or slight distortion can give a site a gradient or an asymmetry that the structure's symmetry forbids. Where it makes a site's atoms differ, the largest is given. An NQR line leaves out the hyperfine field of that order, which would split it.", "The remaining notes are on the crystal's structure and ground state.", "r²SCAN can give a metal moments that are too large, or that the real one lacks, and can choose the wrong order.", "r²SCAN's large moments on V made several metals' volumes over 5% too large in our tests."], "caution": "Some of these results are doubtful; see the notes after them.", "values": {"sites": {"V": {"Vzz_1e21_V_per_m2": -1.42, "asymmetry": 0.94, "isotope": "51V", "quadrupole_coupling_size_MHz": 1.79, "highest_NQR_line_MHz": 0.346}, "Cu": {"Vzz_1e21_V_per_m2": -4.98, "asymmetry": 0.0, "Vzz_axis": "along c", "isotope": "63Cu", "quadrupole_coupling_size_MHz": 26.5, "highest_NQR_line_MHz": 13.3}, "Sn": {"Vzz_1e21_V_per_m2": -11.0, "asymmetry": 0.0}}}, "structure": {"cell": {"a": 3.822, "c": 4.182}, "sites": [["V", "2e", 0, 0.5, 0.5], ["Cu", "1a", 0, 0, 0], ["Sn", "1c", 0.5, 0.5, 0]], "relaxed_in": "r²SCAN", "starting_structure": "a calculated one from the Alexandria database"}, "ground_state": {"method": "r²SCAN", "program": "dft", "energy_above_hull_meV_per_atom": 30, "magnetic_order": "antiferromagnetic"}, "notes_on_the_results": {"notes": ["By Löwdin's projections, Cu's d orbitals hold 9.70 electrons, and dxy + dx²−y² − (dxz + dyz)/2 − dz² is 0.00, with z along the axis of Vzz. These counts move charge from anions to cations, so they compare only between sites with like neighbours, and to about 0.03 electron. A positive imbalance makes Vzz more positive, but uneven p orbitals, which aren't counted, often outweigh it.", "At V and Sn, a coarser mesh of k-points may change the gradient by up to a quarter, or by 0.04 × 10²¹ V/m² where it is small.", "Where the asymmetry is near 1, Vzz's sign and axis say little."]}, "run_times": {"this_property": ["r²SCAN single point with electric field gradients, 2 runs (8 atoms, spin-polarised): 15 s (1,440 k-points) and 39 s (3,150 k-points) on 16 vCPUs.", "r²SCAN single point (8 atoms, 726 k-points, spin-polarised): 49 s on 4 vCPUs (Intel Xeon).", "Together these used 18 vCPU-minutes."]}}